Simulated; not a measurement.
{"material": "Co(0001) on Si-ended La₂SiO₅(010) (X1 oxyorthosilicate structure)", "family": "metal films on oxides and halides", "design": {"metal": "Co(0001)", "substrate": "La2SiO5(010):Si"}, "interface": "Co(0001) on Si-ended La₂SiO₅(010) (X1 oxyorthosilicate structure)", "metal_structure": "hcp", "model": "A clean film on a clean face, at 0 K. It is strained to a common cell with at least six of its atoms to a layer, and never to a smaller one or a multiple of that, even where the two lattices match, so it usually meets the face at many different sites. The work of adhesion is the work to part them, or twice the metal's surface energy if that is less. The contact angle follows from it by the Young–Dupré equation.", "method": "r²SCAN+rVV10 with PAW at 450 eV, in the DFT code. The learned potential PET-MAD searched for the face's reconstruction and the film's placing, and DFT relaxed the lowest that it found, with the ceramic's lower half held and the film's outer layers rigid. There is no dipole correction. Each material's crystal and surface energy, and an insulator's band edges, were calculated once beforehand, and aren't among this design's timed runs.", "check_against_measurements": {"summary": "The work of adhesion was compared with published wetting, mostly read at second hand (Harding 1970, Ogino 1973, Li 1992, Gladkikh 2015, and others). Nearly all is of liquid drops, whose works were divided by 0.78, the median ratio of the liquids' measured tensions to the calculated surface energies. On 46 pairs, changes were 0.73 J/m² off, against 0.84 for predicting none, but changes of substrate alone were no better than predicting none, and Fe, Co and Ni on silica came out about 1 J/m² too low. So the least change is supported only for a change of metal. A single contact angle, fitted to all pairs, does better, at 0.60. Pairs that reacted in the laboratory were left out, though some are allowed here, such as Ti on MgO. The angle was not scored, and the height and the barrier are unchecked. Three pairs that were found later, on Y₂O₃ and BaTiO₃, were missed by 0.4 to 0.6 J/m², and leave those figures nearly as they are. Only 16 of the listed crystals were compared, so the rest are unchecked, as are films of Sb, Bi and compounds.", "properties": {"work of adhesion": {"bar": "missed, with an error in a change of 0.73 J/m² where at most 0.45 was allowed, and 73% of signs right where 80% were needed", "least_change_taken_as_resolved": "0.8 J/m²"}}, "failed": {"a work of adhesion's change between two substrates": "an error in a change of 0.68 J/m², against a bar of 0.45 and 0.60 for predicting no change"}}, "warnings": ["This face's ending names its highest atoms, or an ionic crystal's highest cation, which needn't make up its whole outer plane.", "The pair was screened for reactions by a potential with no spin, which can miss this metal's."], "work_of_adhesion_J_per_m2": 1.02, "work_to_part_J_per_m2": 1.02, "work_to_part_before_sides_relax_J_per_m2": 1.33, "work_to_part_by_PET_MAD_J_per_m2": 1.02, "given_back_as_sides_relax_J_per_m2": {"film": 0.12, "ceramic": 0.19}, "contact_angle_degrees": 127, "metal_surface_energy_J_per_m2": 2.55, "ceramic_surface_energy_mean_of_both_faces_J_per_m2": 1.41, "first_layer_above_highest_ceramic_atom_angstrom": 1.94, "first_layer_to_nearest_ceramic_atom": {"Co–La": {"least_angstrom": 3.03, "mean_angstrom": 3.81, "film_atoms": 12, "film_atoms_near_the_least": 2, "near_means_within_angstrom": 0.35}, "Co–O": {"least_angstrom": 2.01, "mean_angstrom": 2.88, "film_atoms": 12, "film_atoms_near_the_least": 4, "near_means_within_angstrom": 0.35}, "Co–Si": {"least_angstrom": 2.93, "mean_angstrom": 3.79, "film_atoms": 12, "film_atoms_near_the_least": 4, "near_means_within_angstrom": 0.35}}, "in_the_top_angstrom_of_a_cell_of_the_bare_face": "4 O and 1 Si", "area_angstrom2": 61.9, "film_principal_strains": [0.0456, -0.0619], "angle_as_laid_between_film_shortest_in_plane_bond_and_face_shortest_repeat_degrees": 0.0, "k_mesh": [4, 3, 1], "electron_barrier_with_HSE06_edges_eV": 2.3, "ceramic_HSE06_gap_on_its_mesh_eV": 6.28, "barrier_range_over_the_middle_atoms_eV": 0.68, "barrier_definition": "The bulk's HSE06 conduction edge, lined up on the electrostatic potential at the slab's middle atoms, less the slab's r²SCAN+rVV10 Fermi level. The range is the span of those atoms' line-ups. That span is between single sites of a thin, relaxed slab, and isn't the mean's error. In 173 test designs the innermost atoms alone moved the mean by at most about 0.25 eV.", "bulk_HSE06_and_r2SCAN_edges_seconds_on_16_CPUs": 377, "crystals": ["La₂SiO₅ is indexed in P21/c, with a = 9.288 Å, b = 7.463 Å, c = 7.031 Å, β = 108.5°, as DFT relaxed it. It started from the Materials Project's entry mp-5152, which PET-MAD relaxed first."], "structure_relaxed_by_PET_MAD": {"cell_angstrom": [[7.031, 0.0, 0.0], [-2.953, 8.806, 0.0], [0.0, 0.0, 32.892]], "elements": ["La", "O", "O", "La", "O", "O", "La", "O", "O", "La", "Si", "O", "O", "O", "O", "Si", "La", "O", "O", "La", "O", "O", "La", "O", "O", "La", "Si", "O", "O", "O", "O", "Si", "La", "O", "O", "La", "O", "O", "La", "O", "O", "La", "Si", "O", "O", "O", "O", "Si", "La", "O", "O", "La", "O", "O", "La", "O", "O", "La", "Si", "O", "O", "O", "O", "Si", "Co", "Co", "Co", "Co", "Co", "Co", "Co", "Co", "Co", "Co", "Co", "Co", "Co", "Co", "Co", "Co", "Co", "Co", "Co", "Co", "Co", "Co", "Co", "Co", "Co", "Co", "Co", "Co", "Co", "Co", "Co", "Co", "Co", "Co", "Co", "Co", "Co", "Co", "Co", "Co", "Co", "Co", "Co", "Co", "Co", "Co", "Co", "Co"], "positions_angstrom": [[0.23, 4.058, 5.5], [2.552, 3.244, 5.532], [-1.67, 5.214, 5.526], [2.354, 1.111, 5.811], [1.194, 8.275, 6.487], [0.144, 1.628, 5.527], [5.957, 1.136, 7.429], [1.504, 5.578, 7.096], [-0.82, 3.433, 7.473], [3.935, 4.529, 7.015], [1.456, 7.134, 7.601], [3.751, 1.999, 7.805], [1.385, 1.006, 8.055], [2.86, 7.541, 8.376], [0.318, 7.122, 8.813], [2.566, 1.809, 8.922], [0.106, 4.657, 9.191], [4.874, 5.478, 9.228], [2.184, 3.332, 9.354], [-1.948, 7.829, 9.542], [6.316, 0.836, 10.131], [2.873, 0.88, 10.206], [1.556, 7.848, 10.911], [-1.085, 3.371, 11.02], [1.389, 5.478, 11.103], [3.622, 4.504, 10.999], [6.129, 1.794, 11.424], [3.756, 7.014, 11.508], [-0.803, 7.628, 11.762], [4.873, 1.211, 12.289], [0.327, 1.808, 12.521], [-2.058, 7.032, 12.609], [0.482, 4.362, 12.991], [2.732, 3.411, 13.0], [5.167, 5.49, 13.079], [2.549, 1.022, 13.061], [1.086, 7.92, 13.94], [-2.365, 7.99, 13.859], [6.069, 1.152, 14.682], [1.844, 5.509, 14.872], [-0.758, 3.51, 14.777], [3.985, 4.194, 14.894], [1.496, 7.071, 15.244], [3.845, 1.733, 15.339], [1.377, 1.214, 15.302], [2.689, 7.85, 16.061], [0.307, 6.91, 16.37], [2.532, 1.716, 16.307], [0.323, 4.474, 16.917], [4.94, 5.215, 16.871], [2.478, 3.208, 16.908], [-1.945, 7.453, 16.2], [-0.512, 2.146, 17.25], [2.495, 0.608, 17.523], [1.896, 7.798, 18.659], [-0.668, 3.782, 19.276], [2.029, 5.583, 18.297], [3.774, 4.314, 18.858], [-0.584, 2.208, 18.852], [4.409, 8.119, 18.351], [-0.29, 8.296, 19.725], [5.197, 1.37, 19.43], [0.907, 1.639, 19.437], [1.547, 0.231, 18.862], [5.352, 1.424, 21.376], [7.779, 1.579, 21.466], [6.395, 3.824, 21.292], [5.14, 5.996, 21.569], [3.839, 8.133, 21.574], [10.099, 1.748, 21.643], [8.806, 3.833, 21.585], [7.503, 5.954, 21.573], [6.233, 8.168, 21.546], [11.095, 3.888, 21.648], [9.841, 5.981, 21.555], [8.587, 8.016, 21.656], [6.583, 0.822, 23.386], [8.924, 0.808, 23.441], [7.598, 2.992, 23.399], [6.303, 5.087, 23.406], [5.014, 7.418, 23.448], [11.277, 0.756, 23.435], [9.954, 3.017, 23.496], [8.647, 5.19, 23.471], [7.322, 7.329, 23.483], [5.302, 2.904, 23.37], [3.969, 5.24, 23.493], [9.701, 7.383, 23.496], [5.429, 1.555, 25.388], [7.773, 1.555, 25.388], [6.449, 3.757, 25.388], [5.125, 5.958, 25.388], [3.8, 8.16, 25.388], [10.117, 1.555, 25.388], [8.792, 3.757, 25.388], [7.468, 5.958, 25.388], [6.144, 8.16, 25.388], [11.136, 3.757, 25.388], [9.812, 5.958, 25.388], [8.488, 8.16, 25.388], [6.652, 0.821, 27.392], [8.996, 0.821, 27.392], [7.671, 3.023, 27.392], [6.347, 5.224, 27.392], [5.023, 7.426, 27.392], [11.339, 0.821, 27.392], [10.015, 3.023, 27.392], [8.691, 5.224, 27.392], [7.367, 7.426, 27.392], [5.328, 3.023, 27.392], [4.004, 5.224, 27.392], [9.711, 7.426, 27.392]]}, "structure_relaxed_by_DFT": {"cell_angstrom": [[7.031, 0.0, 0.0], [-2.953, 8.806, 0.0], [0.0, 0.0, 32.892]], "elements": ["La", "O", "O", "La", "O", "O", "La", "O", "O", "La", "Si", "O", "O", "O", "O", "Si", "La", "O", "O", "La", "O", "O", "La", "O", "O", "La", "Si", "O", "O", "O", "O", "Si", "La", "O", "O", "La", "O", "O", "La", "O", "O", "La", "Si", "O", "O", "O", "O", "Si", "La", "O", "O", "La", "O", "O", "La", "O", "O", "La", "Si", "O", "O", "O", "O", "Si", "Co", "Co", "Co", "Co", "Co", "Co", "Co", "Co", "Co", "Co", "Co", "Co", "Co", "Co", "Co", "Co", "Co", "Co", "Co", "Co", "Co", "Co", "Co", "Co", "Co", "Co", "Co", "Co", "Co", "Co", "Co", "Co", "Co", "Co", "Co", "Co", "Co", "Co", "Co", "Co", "Co", "Co", "Co", "Co", "Co", "Co", "Co", "Co"], "positions_angstrom": [[0.23, 4.058, 5.5], [2.552, 3.244, 5.532], [-1.67, 5.214, 5.526], [2.354, 1.111, 5.811], [1.194, 8.275, 6.487], [0.144, 1.628, 5.527], [5.957, 1.136, 7.429], [1.504, 5.578, 7.096], [-0.82, 3.433, 7.473], [3.935, 4.529, 7.015], [1.456, 7.134, 7.601], [3.751, 1.999, 7.805], [1.385, 1.006, 8.055], [2.86, 7.541, 8.376], [0.318, 7.122, 8.813], [2.566, 1.809, 8.922], [0.106, 4.657, 9.191], [4.874, 5.478, 9.228], [2.184, 3.332, 9.354], [-1.948, 7.829, 9.542], [6.316, 0.836, 10.131], [2.873, 0.88, 10.206], [1.556, 7.848, 10.911], [-1.085, 3.371, 11.02], [1.389, 5.478, 11.103], [3.622, 4.504, 10.999], [6.129, 1.794, 11.424], [3.756, 7.014, 11.508], [-0.803, 7.628, 11.762], [4.873, 1.211, 12.289], [0.327, 1.808, 12.521], [-2.058, 7.032, 12.609], [0.478, 4.352, 12.979], [2.739, 3.409, 12.968], [5.168, 5.488, 13.079], [2.552, 1.017, 13.056], [1.098, 7.899, 13.889], [-2.344, 7.997, 13.859], [6.084, 1.156, 14.687], [1.859, 5.48, 14.823], [-0.747, 3.529, 14.782], [3.988, 4.187, 14.87], [1.51, 7.042, 15.186], [3.857, 1.73, 15.332], [1.398, 1.22, 15.272], [2.702, 7.821, 16.014], [0.33, 6.884, 16.326], [2.542, 1.704, 16.298], [0.302, 4.448, 16.925], [4.943, 5.231, 16.827], [2.477, 3.195, 16.909], [-1.908, 7.474, 16.185], [-0.532, 2.015, 17.152], [2.506, 0.566, 17.491], [1.86, 7.859, 18.477], [-0.709, 3.72, 19.109], [2.023, 5.607, 18.29], [3.789, 4.361, 18.772], [-0.602, 2.125, 18.756], [4.429, 8.06, 18.351], [-0.252, 8.281, 19.704], [5.196, 1.309, 19.39], [0.895, 1.614, 19.365], [1.557, 0.201, 18.861], [5.311, 1.498, 21.482], [7.698, 1.537, 21.576], [6.315, 3.801, 21.266], [5.04, 5.965, 21.692], [3.786, 8.089, 21.691], [10.048, 1.597, 21.803], [8.67, 3.768, 21.711], [7.413, 5.871, 21.716], [6.144, 8.087, 21.6], [11.033, 3.804, 21.738], [9.736, 5.941, 21.669], [8.468, 8.102, 21.805], [6.403, 0.69, 23.553], [8.736, 0.666, 23.585], [7.407, 2.881, 23.509], [6.132, 4.994, 23.572], [4.824, 7.289, 23.65], [11.104, 0.664, 23.686], [9.764, 2.897, 23.704], [8.482, 5.077, 23.662], [7.14, 7.253, 23.654], [5.088, 2.833, 23.552], [3.791, 5.108, 23.673], [9.516, 7.265, 23.678], [5.409, 1.576, 25.672], [7.752, 1.576, 25.672], [6.428, 3.778, 25.672], [5.104, 5.979, 25.672], [3.78, 8.181, 25.672], [10.096, 1.576, 25.672], [8.772, 3.778, 25.672], [7.448, 5.979, 25.672], [6.124, 8.181, 25.672], [11.116, 3.778, 25.672], [9.792, 5.979, 25.672], [8.468, 8.181, 25.672], [6.631, 0.842, 27.675], [8.975, 0.842, 27.675], [7.651, 3.044, 27.675], [6.327, 5.246, 27.675], [5.003, 7.447, 27.675], [11.319, 0.842, 27.675], [9.995, 3.044, 27.675], [8.671, 5.246, 27.675], [7.347, 7.447, 27.675], [5.307, 3.044, 27.675], [3.983, 5.246, 27.675], [9.69, 7.447, 27.675]]}, "run_times": ["search of a film's placings with PET-MAD (112 atoms): 92 s on 16 vCPUs (Intel Xeon).", "r²SCAN+rVV10 relaxation of a slab (112 atoms): 977 s on 60 vCPUs (Intel Xeon).", "r²SCAN+rVV10 relaxation of a slab, 4 runs (48 to 64 atoms): 82 to 1,762 s each on 16 vCPUs (AMD EPYC, Intel Xeon).", "r²SCAN+rVV10 levels of a slab (112 atoms): 235 s on 60 vCPUs (AMD EPYC)."]}